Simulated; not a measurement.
{"formula": "V3SI7", "space_group": "Cm", "property": "orbital make-up of the electronic states", "method": {"name": "r²SCAN+U+rVV10 (U = 1 eV on V), with Löwdin's projections of the states", "program": "our DFT code", "known_error": "In our tests on eleven compounds of Cr to Ni, VASP's U, which acts on other orbitals than our DFT code's, gave the d states 1 to 9 points more of the valence edge, in one made the lowest empty state another band's, and moved the d states' centre up by up to 0.4 eV and the anion's p down by up to 0.6 in the five where those were compared, while another choice of orbitals often changes a share by 10 to 60% of itself."}, "notes": ["Our DFT code projects the states on free atoms' orbitals, made orthogonal by Löwdin's method, and our own script averages over energy, so counts and shares are approximate.", "A shell's centre is the mean energy of the middle 80% of its filled states, over all its element's atoms, and its marks are the means around their 10% and 90% points. Its count includes its share of the bonds, so a formally empty shell has one too.", "Energies are from the valence-band top, and states are counted down to −17 eV. A shell may have gaps between its marks, so its centre is a mean and needn't be a level. Weight in a distant band can pull a mark far out, and the centre too.", "The U lowers the filled states of the shell that it acts on and raises the empty ones, so these figures depend on its size.", "The shares of the highest filled and the lowest empty state are means over any states that are degenerate with them. Those within 0.3 eV can differ, since a flatter band nearby can outweigh that state.", "The rest of the states lies in shells that aren't named, such as most elements' outer s, or in no orbital, as between the atoms. Most metals' empty p shells aren't projected on, so their neighbours' counts and shares take in part of that weight.", "These states are calculated without spin–orbit coupling, which would split I 5p, and could mix or swap the make-up of the band edges.", "The remaining notes are on the crystal's structure and ground state.", "The ground state's two gaps alone don't show whether spin–orbit coupling has inverted the bands.", "In our tests on five chlorides and bromides, the gap in r²SCAN with a U was up to 1.5 eV too narrow.", "With spin–orbit coupling a gap in r²SCAN+U+rVV10 is usually too narrow, unless the bands are inverted, so it needn't be nearer the real one than the gap without.", "r²SCAN+U+rVV10 can choose the wrong magnetic order, or give one to a crystal that really has none.", "With a U, an order of the d orbitals can distort a crystal far more than it really does."], "caution": "The crystal's structure or ground state is in some doubt; see the notes after the results.", "structure": {"cell": {"a": 13.669, "b": 7.773, "c": 6.614, "beta": 90.55}, "sites": [["V", "2a", 0, 0, 0], ["V", "4b", 0.2395, 0.2319, 0.9951], ["S", "2a", 0.1604, 0, 0.832], ["I", "2a", 0.3302, 0, 0.2534], ["I", "2a", 0.6645, 0, 0.7587], ["I", "2a", 0.8269, 0, 0.2399], ["I", "4b", 0.0799, 0.2464, 0.25], ["I", "4b", 0.4107, 0.2515, 0.7639]], "relaxed_in": "r²SCAN+U+rVV10 (U = 1 eV on V)", "starting_structure": "a guess, made by putting other elements into a structure that a learned potential had relaxed, and scaling its cell"}, "values": {"filled_shells": {"V 3d": {"electrons_per_atom": 3.6, "centre_eV": -1.84, "lower_mark_eV": -3.9, "upper_mark_eV": -0.6}, "S 3p": {"electrons_per_atom": 4.7, "centre_eV": -2.68, "lower_mark_eV": -4.1, "upper_mark_eV": -1.0}, "I 5p": {"electrons_per_atom": 5.3, "centre_eV": -2.26, "lower_mark_eV": -4.0, "upper_mark_eV": -0.6}}, "shares_within_0.3_eV_of_the_valence_band_top_percent": {"I 5p": 70, "V 3d": 23, "S 3p": 6, "the rest": 1}, "shares_within_0.3_eV_of_the_conduction_band_bottom_percent": {"V 3d": 79, "I 5p": 16, "S 3p": 4, "the rest": 2}, "shares_of_the_highest_filled_state_percent": {"I 5p": 94, "S 3p": 3, "V 3d": 2, "the rest": 1}, "shares_of_the_lowest_empty_state_percent": {"V 3d": 90, "I 5p": 9, "the rest": 1}, "other_spins_edge_below_the_valence_band_top_eV": 0.13, "other_spins_edge_above_the_conduction_band_bottom_eV": 1.41, "top_and_bottom_have_opposite_spins": false}, "ground_state": {"method": "r²SCAN+U+rVV10", "program": "our DFT code", "energy_above_hull_meV_per_atom": 47, "magnetic_order": "ferromagnetic", "kind_of_order_is_decided_in_this_method": false}, "notes_on_the_results": {"notes": ["The remaining notes are on the crystal's structure and ground state.", "The crystal's relaxation began in space group P3m1 with 11 atoms in the primitive cell, and didn't keep that symmetry.", "The magnetic order is undecided, since the states that were compared may fill their orbitals differently.", "The electrons with a U may settle in several states, and this is the lowest that a search found in this cell."]}, "run_times": {"this_property": ["Our DFT code, r²SCAN+U+rVV10 single point with density of states (11 atoms, 5×5×5 k-mesh, 576-point k-mesh for the density of states, spin-polarised): 1.8 min on 16 vCPUs (AMD EPYC)."]}}